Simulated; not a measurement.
{"formula": "Ca2HgOsO6", "space_group": "R3", "property": "magnetic ground state among collinear orders", "method": {"name": "r²SCAN", "program": "dft", "known_error": "On insulators without a U in our tests, it told rightly whether a magnet has a net moment or is an antiferromagnet in 124 of 135, missed measured ordered moments by 0.4 μB on average, and gave an order to 9 of 22 that really have none. Its competing phases and elements may have used any of our builds. Put on one zero, their energies agreed within 0.13 meV per atom in nine of ten, but about one magnetic run in fifty ended in another state."}, "notes": ["The moments are spins alone, and a site's is that within a sphere whose radius is about 0.4 of its atom's shortest bond. That holds only a third to three quarters of a 4d or 5d ion's spin.", "A label such as O1 counts that element's sites, in the structure's order.", "The values with spin–orbit coupling rest on a further run, with no atom moved and the spins started along c. All the others leave it out.", "The magnetic orders were compared without spin–orbit coupling, which is strong on Os, and can change which is lowest."], "caution": "Some of these results are doubtful; see the notes after them.", "structure": {"cell": {"a": 5.698, "c": 15.478}, "sites": [["Ca", "3a", 0, 0, 0], ["Ca", "3a", 0, 0, 0.485], ["Hg", "3a", 0, 0, 0.2273], ["Os", "3a", 0, 0, 0.7991], ["O", "9b", 0, 0.2843, 0.7406], ["O", "9b", 0.0762, 0.6829, 0.5501]], "relaxed_in": "r²SCAN", "starting_structure": "a calculated one from the Alexandria database"}, "values": {"magnetic_order": "antiferromagnetic", "kind_of_order_is_decided_in_this_method": false, "net_moment_μB_per_formula_unit": 0.0, "site_moments_μB": {"Os": [0.71, -0.71], "O1": [0.17, -0.17, 0.09, -0.09]}, "with_spin_orbit": {"sizes_of_spin_moments_μB": {"Os": 0.66, "O": {"from": 0.02, "to": 0.17}}}, "without_it_on_the_same_k_points": {"sizes_of_spin_moments_μB": {"Os": 0.71, "O": {"from": 0.02, "to": 0.17}}}, "list_of_orders": [{"order": "spins opposed in 2/3 of the Os–Os pairs at 5.69 Å and half at 6.11 Å", "energy_meV_per_magnetic_atom": -13.0}, {"order": "the ground state's order (spins opposed in 2/3 of the Os–Os pairs at 5.69 Å and 2/3 at 6.11 Å)", "energy_meV_per_magnetic_atom": -12.5}, {"order": "spins opposed in 2/3 of the Os–Os pairs at 5.69 Å and 1/3 at 6.11 Å", "energy_meV_per_magnetic_atom": -12.2}, {"order": "parallel spins", "energy_meV_per_magnetic_atom": 0}]}, "ground_state": {"method": "r²SCAN", "program": "dft", "energy_above_hull_meV_per_atom": 47}, "notes_on_the_results": {"notes": ["By their coarse meshes of k-points, the list's energies can be several meV off.", "The magnetic order is undecided, since the states that were compared may fill their orbitals differently. The values are for the one that ends lowest. Spins are opposed in 2/3 of the Os–Os pairs at 5.70 Å and in 2/3 at 6.12 Å. The spins form alternating (012) layers, 4.2 Å apart.", "This is the lowest state found from eight collinear starts. The list's distances and energies, per Os, are from rougher runs with fewer k-points, on the structure relaxed from parallel spins. With the two compared states relaxed and with the full k-points, this state lies 45 meV per Os below parallel spins. The order that is lowest in the list ends 5.3 meV per Os above this one. The list leaves out further states, from +2.2 up.", "The starting structure's symmetry leaves electrons in a partly filled degenerate level, which this order's lower symmetry splits. Parallel spins weren't found with it split alike, so the difference between the two isn't a coupling of spins alone.", "In its magnetic order, a distortion strains the crystal by up to 0.7% and shifts atoms by up to 0.06 Å, which is averaged out in the structure that is given. Before that averaging, Os has 6 O at 1.84 to 2.01 Å.", "Without a U, the gap in r²SCAN of a compound with moments on an open d shell can be several times too narrow."]}}